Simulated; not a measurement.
{"property": "adsorption energy", "adsorbate": "HfCp(NMe2)3", "adsorbate_name": "(cyclopentadienyl)tris(dimethylamido)hafnium", "adsorbate_formula": "C11H23HfN3", "surface": "bare wurtzite ZnO(10-10)", "series": ["Adsorption of compounds of Hf on bare wurtzite ZnO(10-10), changing the ligands", "Adsorption of HfCp(NMe2)3 on the bare nonpolar faces of hexagonal semiconductors, changing the compound", "Adsorption of HfCp(NMe2)3 on bare oxides, changing the oxide", "Adsorption of HfCp(NMe2)3 on wurtzite ZnO(10-10), changing how the surface is ended"], "definition": "The energy of the slab with one adsorbate, less those of the relaxed clean slab and the free adsorbate, so that a negative one means binding. It has no zero-point, thermal or spin–orbit term.", "method": "Plane-wave PAW DFT, with a dipole correction and Gaussian smearing of 0.01 eV, extrapolated to none. r²SCAN+rVV10 relaxed the slabs at a cutoff of 570 eV with the Γ point. rev-vdW-DF2, RPBE-D3, HSE06-D3 and ωB97M-V are self-consistent single points on those structures, at 510 eV (570 for ωB97M-V). D3 is the dftd3 library's, with zero damping for RPBE and Becke–Johnson damping for HSE06. The free adsorbate is in a box, at Γ, relaxed from a conformer that the learned potential OrbMol chose. The DFT code's cutoffs are the middle of a smooth edge, and its single points have its search for lower electronic states. The slab's runs have no spin, and that with the adsorbate was tested for a magnetic state.", "slab": "The slab was cut from the bulk crystal, with 4 bilayers, of which the lowest 2 are held. Its back is bare and relaxed. Its pattern was then repeated in a wider cell. Its cell has 88 Zn and 88 O, and one adsorbate on one side, which is 0.54 per nm².", "search": "The learned potential PET-MAD with D3 and another learned potential proposed poses from 240 starts and 48 further moves. DFT took a few steps in 14 trials, and went on to relax 3. The search was for the whole molecule, and didn't look for its reactions, whose products may lie much lower. A further search with PET-MAD, from 80 more starts, let the molecule's ligands slip on its metal, and DFT's trials include its best whole poses. Starts were put in contact, so a barrier may lie between the gas and a structure here.", "known_errors": "Against 25 measured energies of small molecules on bare MgO, TiO₂ and ZnO, r²SCAN+rVV10 passed our check. It missed them by 0.12 eV on average (20% of their mean), always binding too strongly, and changes between like cases by 0.08 eV (23%). The other methods' errors in the energies were 9% in rev-vdW-DF2, 17% in RPBE-D3, 24% in HSE06-D3 and 19% in ωB97M-V. None of those adsorbates had Hf, so this case counts as unchecked. In 76 adsorptions of molecules on silicon and, less often, its oxide and nitride, mostly weak ones, the mean differences from our values corrected to CCSD(T) were 8% (0.05 eV) for r²SCAN+rVV10, 10% for rev-vdW-DF2, 12% for ωB97M-V, 15% for RPBE-D3 and 17% for HSE06-D3. In 70 random cases, two searches that were at least as thorough as this one differed by over 0.05 eV in five (by up to 1.2 eV, or about 50%), and in a sixth only one of them found a minimum with the molecule whole. So a lower structure is missed in a few per cent or more. In 25 cases, 1.3 to 2 times the area moved the energy by 0.02 eV on average (1%), and 0.19 at most. In 27 cases on nine crystalline faces, a slab half as thick again moved it by 0.01 eV on average (1%) and 0.08 at most, but on rutile TiO₂(110) the thickness moved it by up to 0.3 eV (12%).", "doubts": ["Some of these results are doubtful; see the notes after them."], "adsorption_energy_eV": {"r²SCAN+rVV10": -3.02, "rev-vdW-DF2": -2.46, "RPBE-D3": -2.87, "HSE06-D3": -3.04, "ωB97M-V": -3.18}, "agreement": "The 5 functionals agree on the sign. They span 0.72 eV, or 24% of r²SCAN+rVV10's value.", "in_r²SCAN+rVV10": {"geometry": {"about": "A bond here is a distance within 0.4 Å of the sum of two covalent radii, or 0.3 Å with H.", "binding": "Its Hf is bonded to 1 O of the surface; 2 of its N are each bonded to 1 Zn of the surface.", "bonds_to_the_surface": {"adsorbate Hf (which had bonds to 5 C and 3 N) to surface O (which had bonds to 3 Zn)": {"ang": [2.12], "bond_index_ICOBI": [0.7]}, "adsorbate N (which had bonds to 2 C and 1 Hf) to surface Zn (which had bonds to 3 O)": {"ang": [1.98, 2.03], "bond_index_ICOBI": [0.32, 0.29]}}, "height_of_its_lowest_N_over_the_outermost_O_ang": 1.95, "its_most_changed_bonds_free_and_adsorbed_ang": {"Hf–N": [[2.036, 2.429], [2.047, 2.392], [2.042, 2.035]], "Hf–C": [[2.535, 2.467], [2.554, 2.617], [2.537, 2.571], [2.512, 2.495]], "C–N": [[1.447, 1.48], [1.447, 1.476], [1.447, 1.472], [1.445, 1.469]]}, "largest_move_in_the_slab_but_for_H_ang": {"Zn": 0.51}, "shortest_distance_to_its_periodic_images_ang": 6.37}, "parts_of_the_energy_eV": {"straining_the_slab": 1.22, "straining_the_adsorbate": 3.32, "between_its_periodic_images_without_the_slab": 0.0, "joining_the_two_in_those_shapes": -7.56}, "rVV10's_term_within_the_whole_eV": -0.98, "bader_charges_e": {"net_on_the_adsorbate's_atoms": 0.23, "at_its_closest_bonds_before_and_after": {"adsorbate Hf (which had bonds to 5 C and 3 N)": [2.35, 2.42], "surface O (which had bonds to 3 Zn)": [-1.24, -1.33], "adsorbate N (which had bonds to 2 C and 1 Hf)": [-1.25, -1.21], "surface Zn (which had bonds to 3 O)": [1.24, 1.25]}}, "dipole_of_the_free_adsorbate_debye": 0.21, "shift_of_the_vacuum_level_on_adsorption_eV": -0.73, "other_relaxed_structures": [{"binding": "Its Hf is bonded to 1 O of the surface; 2 of its C are each bonded to 1 Zn of the surface; 1 of its N is bonded to 1 Zn of the surface. Within the adsorbate 4 Hf–C bonds opened.", "closest_bonds": ["adsorbate Hf (which had bonds to 5 C and 3 N) to surface O (which had bonds to 3 Zn), 2.00 Å", "adsorbate C (which had bonds to 2 C, 1 H and 1 Hf) to surface Zn (which had bonds to 3 O), 2.13 Å"], "energy_from_the_same_zero_eV": -2.74}], "structure": {"about": "In Å, from the slab's nearest atom, with z along the outward normal.", "cell_ang": [[14.2, 0.0, 0.0], [-4.99, 12.984, 0.0], [0.0, 0.0, 33.0]], "adsorbate": ["Hf -1.49 -1.72 2.31", "C -0.68 -2.68 4.61", "C -1.71 -3.51 4.12", "C -1.25 -4.10 2.91", "C 0.06 -3.64 2.67", "C 0.40 -2.75 3.72", "H -0.72 -2.08 5.50", "H -2.67 -3.66 4.58", "H -1.79 -4.81 2.30", "H 0.66 -3.89 1.80", "H 1.34 -2.25 3.84", "C -2.78 0.85 2.93", "N -2.37 -0.39 3.57", "C -2.82 -0.37 4.95", "H -3.87 0.99 2.97", "H -2.31 1.72 3.41", "H -2.52 0.87 1.86", "H -2.71 -1.34 5.42", "H -2.27 0.38 5.54", "H -3.89 -0.10 5.00", "C -4.59 -1.45 1.87", "N -3.67 -2.60 1.85", "C -4.35 -3.60 2.70", "H -4.72 -1.08 2.90", "H -4.24 -0.61 1.27", "H -5.61 -1.75 1.55", "H -3.79 -4.53 2.75", "H -4.50 -3.21 3.72", "H -5.33 -3.84 2.29", "C 1.77 -0.69 2.02", "N 0.38 -0.22 1.93", "C 0.38 1.09 2.62", "H 2.13 -0.68 3.06", "H 1.86 -1.73 1.67", "H 2.46 -0.05 1.46", "H -0.52 1.66 2.38", "H 1.24 1.69 2.29", "H 0.42 0.97 3.71"], "nearest_atoms_of_the_slab": ["Zn 0.00 0.00 0.00", "O 0.79 -3.63 -0.21", "Zn -3.81 -3.46 0.02", "O -1.52 -1.40 0.22", "Zn -6.07 -1.30 -0.49", "O -3.59 1.03 -0.16", "Zn 2.12 -2.38 -0.53", "Zn -2.96 -0.60 -0.96", "Zn 2.98 0.61 -0.98", "O -7.43 -2.52 -0.15", "O 4.52 -0.16 -0.14", "O -5.16 -4.80 -0.14", "O 2.37 2.20 -0.10", "O -4.38 -1.91 -1.13", "Zn -2.29 2.30 -0.51", "O 1.49 -0.68 -1.10", "Zn -1.74 -5.96 -0.48", "Zn 1.42 -5.27 -0.97", "Zn -0.81 -2.89 -0.96", "Zn -5.17 1.78 -0.94", "O -0.61 1.55 -1.01", "O -2.25 -4.21 -1.01", "Zn 0.80 2.95 -0.91", "O -6.62 0.45 -1.08", "Zn -6.71 -4.11 -0.94", "O -3.02 -7.23 -0.11", "O 3.79 -3.08 -1.11", "O 2.96 -6.02 -0.12"]}}, "orbital_levels_from_the_vacuum_eV": {"about": "A thin slab's edges differ from a thick crystal's, and may be those of either face. An empty level within 1.2 eV of the vacuum is left out.", "r²SCAN+rVV10": {"clean_slab_over_the_whole_zone": {"highest_filled": -5.9, "lowest_empty": -4.64}, "free_adsorbate": {"highest_filled": -4.55}, "with_the_adsorbate_on_the_mesh": {"highest_filled": -5.06, "lowest_empty": -3.89, "shares_of_those_on_the_adsorbate": [0.83, 0.02]}}, "HSE06": {"clean_slab_over_the_whole_zone": {"highest_filled": -6.7, "lowest_empty": -4.16}, "free_adsorbate": {"highest_filled": -5.15}, "with_the_adsorbate_on_the_mesh": {"highest_filled": -5.63, "lowest_empty": -3.47, "shares_of_those_on_the_adsorbate": [0.89, 0.02]}}}, "notes_on_the_results": {"doubts": ["It counts as whole, but has 1 Hf–N bond stretched by over 18%, and so has gone part of the way to a reaction."]}, "runs_below": "They are those on the slab with its adsorbate, and any that ran out of memory. The references' had like inputs, and are left out with their warnings. The first steps were stopped after six on purpose, which the DFT code can call a failure.", "run_times": ["run in the DFT code that needed more memory: 83 s on 8 vCPUs (AMD EPYC).", "relaxations with a learned potential, and not DFT (214 atoms): 82 s on one shared H100.", "search for poses with the learned potential PET-MAD-S 1.6.0 and D3, 2 runs (214 atoms): 3,786 to 4,636 s each on 16 vCPUs (AMD EPYC).", "r²SCAN+rVV10 first steps from several poses in the DFT code, 4 runs (214 atoms): 949 to 2,738 s each on 8 vCPUs (Intel Xeon).", "r²SCAN+rVV10 relaxation, 5 runs (214 atoms): 364 to 2,033 s each on 8 vCPUs (AMD EPYC, Intel Xeon).", "r²SCAN+rVV10 single point, 2 runs (214 atoms): 669 to 859 s each on 16 vCPUs (Intel Xeon).", "rev-vdW-DF2 and RPBE single points (214 atoms): 288 s on 8 vCPUs (Intel Xeon).", "HSE06 single point (214 atoms): 579 s on 16 vCPUs (AMD EPYC).", "ωB97M-V single point (214 atoms): 2,336 s on 16 vCPUs (AMD EPYC)."]}